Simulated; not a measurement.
{"formula": "Y2O2(CN2)", "space_group": "P-3m1", "property": "Seebeck coefficient against doping and temperature", "of": {"carriers": "electrons"}, "method": {"name": "Boltzmann equation at a constant relaxation time, on r²SCAN's bands with spin–orbit coupling", "program": "The DFT code and BoltzTraP2 26.3.1", "known_error": "In our only tests with gaps over 1 eV in r²SCAN, on three oxides and TiCoSb, whose gaps reach 2.2 eV, it fell short of all 14 measured coefficients, typically by a third. Our checks add no k-points between the lines that a note describes, so a value can occasionally be off by several times what they show, above all where many bands cross near an edge, as in a supercell."}, "notes": ["Each mass is that of one parabolic band with as many electrons and the same conductivity or Seebeck coefficient.", "The values without an axis are for grains of all orientations side by side.", "While one sign of carrier conducts, the coefficient depends on how the relaxation time changes with energy, and not on its length. The second set of values has scattering in proportion to the density of states, which in doped crystals missed measurements by more, nearly always falling short, and sometimes had the wrong sign.", "Doping only moves the Fermi level in the static crystal's bands, which is crude at 10²¹ per cm³. Phonon drag and polarons are left out, and whether the crystal can be so doped or so heated isn't calculated.", "The remaining notes are on the crystal's structure and ground state.", "The gap in r²SCAN is typically 20 to 30% too narrow, by our tests."], "values": {"net_doping_per_cm3": [1e+18, 1e+19, 1e+20, 1e+21], "seebeck_coefficient_microvolt_per_K": {"300 K": [-471, -277, -112, -55], "600 K": [-578, -382, -200, -97], "900 K": [-656, -459, -271, -131]}, "seebeck_coefficient_with_scattering_by_density_of_states_microvolt_per_K": {"300 K": [-419, -226, -67, 16], "600 K": [-506, -310, -126, -6], "900 K": [-564, -366, -176, -33]}, "seebeck_coefficient_by_axis_microvolt_per_K": {"a": {"300 K": [-474, -280, -116, -57], "600 K": [-585, -388, -207, -100], "900 K": [-664, -466, -278, -134]}, "c": {"300 K": [-458, -263, -91, -27], "600 K": [-539, -342, -154, -50], "900 K": [-600, -403, -213, -89]}}, "conductivity_over_relaxation_time_1e18_per_ohm_m_s": {"300 K": [0.035, 0.34, 3.2, 24], "600 K": [0.031, 0.31, 3.0, 23], "900 K": [0.027, 0.27, 2.6, 21]}, "conductivity_over_relaxation_time_by_axis_1e18_per_ohm_m_s": {"a": {"300 K": [0.043, 0.43, 4.1, 33], "600 K": [0.04, 0.4, 3.9, 32], "900 K": [0.036, 0.36, 3.5, 30]}, "c": {"300 K": [0.018, 0.18, 1.5, 4.7], "600 K": [0.014, 0.13, 1.1, 4.4], "900 K": [0.0094, 0.093, 0.83, 4.0]}}, "fermi_level_above_the_conduction_band_bottom_eV": {"300 K": [-0.08, -0.01, 0.08, 0.3], "600 K": [-0.21, -0.09, 0.05, 0.28], "900 K": [-0.38, -0.2, -0.01, 0.24]}, "conductivity_mass_in_electron_masses": {"300 K": [0.82, 0.82, 0.87, 1.2], "600 K": [0.9, 0.91, 0.95, 1.2], "900 K": [1.0, 1.0, 1.1, 1.3]}, "seebeck_mass_in_electron_masses": {"300 K": [0.84, 0.84, 0.89, 1.9], "600 K": [0.96, 0.97, 1.0, 1.7], "900 K": [1.2, 1.2, 1.2, 1.7]}, "highest_power_factor_over_relaxation_time_1e10_W_per_m_K2_s": {"300 K": 7.2, "600 K": 21, "900 K": 36}, "doping_at_that_power_factor_per_cm3": {"300 K": 1e+21, "600 K": 1e+21, "900 K": 1e+21}, "seebeck_coefficient_at_that_power_factor_microvolt_per_K": {"300 K": -55, "600 K": -97, "900 K": -131}, "with_a_coefficient_of_at_least_100_microvolt_per_K": {"highest_power_factor_over_relaxation_time_1e10_W_per_m_K2_s": {"300 K": 4.1, "600 K": 21}, "doping_at_that_power_factor_per_cm3": {"300 K": 8e+19, "600 K": 9e+20}, "seebeck_coefficient_at_that_power_factor_microvolt_per_K": {"300 K": -125, "600 K": -100}}, "gap_of_these_bands_eV": 4.37}, "structure": {"cell": {"a": 3.708, "c": 8.18}, "sites": [["Y", "2d", "1/3", "2/3", 0.3226], ["C", "1a", 0, 0, 0], ["O", "2d", "1/3", "2/3", 0.6033], ["N", "2c", 0, 0, 0.15]], "relaxed_in": "r²SCAN", "starting_structure": "a calculated one from the Materials Project"}, "ground_state": {"method": "r²SCAN", "program": "dft", "energy_above_hull_meV_per_atom": 0, "magnetic_order": "none"}, "notes_on_the_results": {"notes": ["The bands have a gap of 4.37 eV, against a gap of 4.37 eV without spin–orbit coupling.", "Within 0.3 eV of their bottom, the conduction bands have minima at Γ (one valley) and at K (2 valleys, 0.26 eV higher). Valleys with a barrier of under 15 meV between them count as one. Where two bands cross, the interpolation can make the crossing look like a valley.", "The sums count the calculated bands' states within 1.2 eV of the band edges, with BoltzTraP2's limit on the Fermi function's argument (fd._FD_XMAX) set to 60. For the second set, our script finds the mean squared velocity at each energy in bins of 0.005 meV, on up to eight randomly shifted k-meshes.", "BoltzTraP2 interpolated the bands from 819 k-points that symmetry leaves distinct, and misses further points near the edges by about 1 meV. The crystal's lattice planes lie up to 8.2 Å apart, so each k-point near a band edge was put on a line of 16 across the zone, at right angles to those planes. As a check, the sums were repeated with lines of half as many, and with a Fourier series that is smoother from one line to the next, each time with other random shifts. That changes the given tables of Seebeck coefficients and conductivities by 1% or less, with a coefficient's size taken as at least 86 μV/K and at most 500.", "The highest power factor is sought among the dopings of 10¹⁷ to 10²¹ per cm³ that give the coefficient the carriers' own sign, and leave the Fermi level within 0.5 eV of the gap. At 300, 600 and 900 K it is still rising at one of those limits. At 300 and 600 K its coefficient is under 100 μV/K in size, so the carriers' own conduction of heat would leave a poor thermoelectric."]}, "run_times": {"this_property": ["r²SCAN+SOC single point with band energies, 2 runs (7 atoms, 108 k-points): 7 s (bands at 54 k-points) and 10 s (bands at 103 k-points) on 16 vCPUs (AMD EPYC).", "r²SCAN+SOC single point with band energies, 3 runs (7 atoms, 108 k-points): from 31 s to 68 s (both of those: bands at 231 k-points) on 4 vCPUs (Intel Xeon), summing to 2.7 min.", "BoltzTraP2, band interpolation and Boltzmann transport, 3 runs (7 atoms, 6 bands): from 25 s (415 irreducible k-points) to 33 s (819 irreducible k-points) on 4 vCPUs (Intel Xeon), summing to 86 s.", "BoltzTraP2, band interpolation and search for valleys (7 atoms, 6 bands, 133 irreducible k-points): 3 s on 4 vCPUs (AMD EPYC).", "Together these used 21 vCPU-minutes."]}}